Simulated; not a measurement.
{"formula": "Ca5LaIn3", "space_group": "P6_3/mcm", "property": "orbital make-up of the electronic states", "method": {"name": "r²SCAN, with Löwdin's projections of the states", "program": "our DFT code", "known_error": "In our tests on 61 crystals, our DFT code and VASP agreed within 0.05 eV on a centre and 1 point on a share nine times in ten, but another choice of orbitals often changes a share by 10 to 60% of itself, and typically moves a centre by 0.1 eV, or by 0.3 for an early metal's d and 0.7 for a metal's p."}, "notes": ["Our DFT code projects the states on free atoms' orbitals, made orthogonal by Löwdin's method, and our own script averages over energy, so counts and shares are approximate.", "A shell's centre is the mean energy of the middle 80% of its filled states, over all its element's atoms, and its marks are the means around their 10% and 90% points. Its count includes its share of the bonds, so a formally empty shell has one too.", "Energies are from the Fermi level, and states are counted down to −12 eV, or −17 for La 5d, In 5s and In 5p. A shell may have gaps between its marks, so its centre is a mean and needn't be a level. Weight in a distant band can pull a mark far out, and the centre too.", "Densities of states are of both spins, and are converged to about 5%, except beside narrow peaks and in dips. Those at the Fermi level are averaged over about 0.1 eV, so beside a steep edge they take in its tail.", "The rest of the states lies in shells that aren't named, such as most elements' outer s, or in no orbital, as between the atoms. Most metals' empty p shells aren't projected on, so their neighbours' counts and shares take in part of that weight.", "The empty d shell of Ca is projected on for the shares, and not for the counts.", "The d shells of Ca and La are wide enough to take in part of the neighbours' states, so their weight in the filled states and at the Fermi level can be too high.", "The f shell of La is empty in the free atom, so its count is mixed in from other states, and its weight in the filled states and at the Fermi level depends much on the projection.", "These states are calculated without spin–orbit coupling, which would split In 5p.", "The remaining notes are on the crystal's structure and ground state.", "r²SCAN can give a metal moments that are too large, or that the real one lacks, and can choose the wrong order."], "structure": {"cell": {"a": 9.578, "c": 7.263}, "sites": [["Ca", "4d", "1/3", "2/3", 0], ["Ca", "6g", 0.3418, 0, 0.25], ["La", "2b", 0, 0, 0], ["In", "6g", 0.6746, 0, 0.25]], "relaxed_in": "r²SCAN", "starting_structure": "a calculated one from the Alexandria database"}, "values": {"filled_shells": {"La 5d": {"electrons_per_atom": 2.2, "centre_eV": -1.19, "lower_mark_eV": -4.3, "upper_mark_eV": -0.1}, "La 4f": {"electrons_per_atom": 0.1, "centre_eV": -0.6, "lower_mark_eV": -2.5, "upper_mark_eV": -0.1}, "In 5s": {"electrons_per_atom": 1.5, "centre_eV": -5.12, "lower_mark_eV": -5.7, "upper_mark_eV": -3.3}, "In 5p": {"electrons_per_atom": 3.3, "centre_eV": -0.99, "lower_mark_eV": -2.2, "upper_mark_eV": -0.2}}, "states_at_the_fermi_level_per_eV_per_atom": 1.01, "mean_states_per_eV_per_atom_in_ranges_from_the_fermi_level": {"−1.5 to 0 eV": 0.82, "−0.3 to 0 eV": 1.1, "0 to 0.3 eV": 0.76, "0 to 1.5 eV": 0.63}, "shares_at_the_fermi_level_percent": {"In 5p": 43, "Ca 3d": 36, "La 5d": 13, "La 4f": 1, "In 5s": 1, "the rest": 6}, "states_at_the_fermi_level_per_eV_per_atom_of_its_element": {"Ca 3d": 0.66, "La 5d": 1.23, "La 4f": 0.12, "In 5s": 0.018, "In 5p": 1.31}}, "ground_state": {"method": "r²SCAN", "program": "our DFT code", "energy_above_hull_meV_per_atom": 60, "magnetic_order": "ferromagnetic"}, "notes_on_the_results": {"notes": ["Within 1.5 eV of the Fermi level the density of states, per eV and atom and averaged over about 0.1 eV, is highest (1.18) at the upper end of that range. Within 1.5 eV of the Fermi level it is lowest (0.32) at +0.40 eV."]}, "run_times": {"this_property": ["Our DFT code, r²SCAN single point with density of states, 4 runs (18 atoms, 576-point k-mesh for the density of states, spin-polarised): from 95 s (392 k-points) to 2.6 min (5×5×5 k-mesh) on 16 vCPUs, summing to 8.4 min.", "Of these, the runs added for the analysis of the shells (methods run: r²SCAN) used 72 vCPU-minutes.", "Of these, the runs added for the analysis of the Fermi level (methods run: r²SCAN) used 63 vCPU-minutes.", "A calculation may also rest on runs that weren't added for it."]}}